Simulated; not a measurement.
{"series": "Responses to fields and strains: AlN with 4 X on cation sites and 4 Ti on cation sites, in a cell of 48 formula units, stress-free", "what_changes": "the element X", "about": "These values are gathered from the members' own records, and the series may have further members that aren't given here. A pair of members is compared in the methods that have both. The methods disagree on it if two put it in opposite orders, each by more than any stated margin, and it's otherwise too close to tell if one is within that margin. Signs are counted likewise. A percentage is null where the mean size is within the margin. Agreement between methods doesn't show that they're right.", "quantities": [{"quantity": "the wurtzite phase's static permittivity along c", "methods_and_checks": ["DFT, for one domain at 0 K, from structures that the learned potential PET-MAD proposed. Each functional has its own relaxations. Against measurements, the static permittivity of stress-free cells in r²SCAN+rVV10 had errors of −35 to +15% (9 values) in AlN and its alloys."], "members": [{"member": "Mg", "r²SCAN+rVV10": 10.92, "r²SCAN": 10.94, "PBEsol": 11.77, "LDA": 11.51, "HSE06": 10.87}, {"member": "Ca", "r²SCAN+rVV10": 11.31, "r²SCAN": 11.37, "PBEsol": 12.18, "LDA": 11.88, "HSE06": 11.26}, {"member": "Zn", "r²SCAN+rVV10": 11.44, "r²SCAN": 11.48, "PBEsol": 12.3, "LDA": 12.01, "HSE06": 11.36}, {"member": "Be", "r²SCAN+rVV10": 11.51, "r²SCAN": 11.53, "PBEsol": 12.29, "LDA": 12.0, "HSE06": 11.42}, {"member": "Sr", "r²SCAN+rVV10": 12.02, "r²SCAN": 12.09, "PBEsol": 12.88, "LDA": 12.59, "HSE06": 11.95}], "agreement": {"margin": 0.05, "all methods": {"on_each_member's_sign": {"agree": 5, "disagree": 0}, "on_each_pair's_order": {"agree": 9, "disagree": 0, "too_close_to_tell": 1}}, "r²SCAN against r²SCAN+rVV10": {"on_each_member's_sign": {"agree": 5, "disagree": 0}, "on_each_pair's_order": {"agree": 9, "disagree": 0, "too_close_to_tell": 1}, "mean_difference": 0.042, "mean_absolute_difference_as_percent_of_the_mean_size": 0.4, "mean_absolute_difference_in_changes_between_members_as_percent_of_their_mean_size": 5.8}, "PBEsol against r²SCAN+rVV10": {"on_each_member's_sign": {"agree": 5, "disagree": 0}, "on_each_pair's_order": {"agree": 9, "disagree": 0, "too_close_to_tell": 1}, "mean_difference": 0.844, "mean_absolute_difference_as_percent_of_the_mean_size": 7.4, "mean_absolute_difference_in_changes_between_members_as_percent_of_their_mean_size": 7.9}, "LDA against r²SCAN+rVV10": {"on_each_member's_sign": {"agree": 5, "disagree": 0}, "on_each_pair's_order": {"agree": 9, "disagree": 0, "too_close_to_tell": 1}, "mean_difference": 0.558, "mean_absolute_difference_as_percent_of_the_mean_size": 4.9, "mean_absolute_difference_in_changes_between_members_as_percent_of_their_mean_size": 8.3}, "HSE06 against r²SCAN+rVV10": {"on_each_member's_sign": {"agree": 5, "disagree": 0}, "on_each_pair's_order": {"agree": 10, "disagree": 0}, "mean_difference": -0.068, "mean_absolute_difference_as_percent_of_the_mean_size": 0.6, "mean_absolute_difference_in_changes_between_members_as_percent_of_their_mean_size": 4.6}}}, {"quantity": "the wurtzite phase's e33, in C/m²", "methods_and_checks": ["DFT, for one domain at 0 K, from structures that the learned potential PET-MAD proposed. Each functional has its own relaxations. Against measurements, the constants e of stress-free cells in r²SCAN+rVV10 had errors of −13 to +24% (14 values) in AlN and its alloys."], "members": [{"member": "Mg", "r²SCAN+rVV10": 1.83, "r²SCAN": 1.77, "PBEsol": 1.93, "LDA": 2.02, "HSE06": 1.84}, {"member": "Ca", "r²SCAN+rVV10": 1.67, "r²SCAN": 1.62, "PBEsol": 1.78, "LDA": 1.86, "HSE06": 1.68}, {"member": "Zn", "r²SCAN+rVV10": 1.74, "r²SCAN": 1.67, "PBEsol": 1.83, "LDA": 1.92, "HSE06": 1.75}, {"member": "Be", "r²SCAN+rVV10": 1.76, "r²SCAN": 1.69, "PBEsol": 1.87, "LDA": 1.97, "HSE06": 1.77}, {"member": "Sr", "r²SCAN+rVV10": 1.49, "r²SCAN": 1.43, "PBEsol": 1.6, "LDA": 1.68, "HSE06": 1.48}], "agreement": {"margin": 0.015, "all methods": {"on_each_member's_sign": {"agree": 5, "disagree": 0}, "on_each_pair's_order": {"agree": 10, "disagree": 0}}, "r²SCAN against r²SCAN+rVV10": {"on_each_member's_sign": {"agree": 5, "disagree": 0}, "on_each_pair's_order": {"agree": 10, "disagree": 0}, "mean_difference": -0.062, "mean_absolute_difference_as_percent_of_the_mean_size": 3.7, "mean_absolute_difference_in_changes_between_members_as_percent_of_their_mean_size": 6.5}, "PBEsol against r²SCAN+rVV10": {"on_each_member's_sign": {"agree": 5, "disagree": 0}, "on_each_pair's_order": {"agree": 10, "disagree": 0}, "mean_difference": 0.104, "mean_absolute_difference_as_percent_of_the_mean_size": 6.1, "mean_absolute_difference_in_changes_between_members_as_percent_of_their_mean_size": 6.5}, "LDA against r²SCAN+rVV10": {"on_each_member's_sign": {"agree": 5, "disagree": 0}, "on_each_pair's_order": {"agree": 10, "disagree": 0}, "mean_difference": 0.192, "mean_absolute_difference_as_percent_of_the_mean_size": 11.3, "mean_absolute_difference_in_changes_between_members_as_percent_of_their_mean_size": 7.8}, "HSE06 against r²SCAN+rVV10": {"on_each_member's_sign": {"agree": 5, "disagree": 0}, "on_each_pair's_order": {"agree": 10, "disagree": 0}, "mean_difference": 0.006, "mean_absolute_difference_as_percent_of_the_mean_size": 0.6, "mean_absolute_difference_in_changes_between_members_as_percent_of_their_mean_size": 5.2}}}, {"quantity": "the wurtzite phase's d33 with its plane clamped, in pm/V", "methods_and_checks": ["DFT, for one domain at 0 K, from structures that the learned potential PET-MAD proposed. Each functional has its own relaxations. Against measurements, the constants d of stress-free cells in r²SCAN+rVV10 had errors of −22 to +28% (9 values) in AlN and its alloys."], "members": [{"member": "Mg", "r²SCAN+rVV10": 5.88, "r²SCAN": 5.67, "PBEsol": 6.78, "LDA": 6.82, "HSE06": 5.94}, {"member": "Ca", "r²SCAN+rVV10": 5.62, "r²SCAN": 5.45, "PBEsol": 6.56, "LDA": 6.59, "HSE06": 5.65}, {"member": "Zn", "r²SCAN+rVV10": 5.24, "r²SCAN": 5.05, "PBEsol": 6.02, "LDA": 6.03, "HSE06": 5.34}, {"member": "Be", "r²SCAN+rVV10": 5.33, "r²SCAN": 5.12, "PBEsol": 6.19, "LDA": 6.25, "HSE06": 5.39}, {"member": "Sr", "r²SCAN+rVV10": 4.94, "r²SCAN": 4.76, "PBEsol": 5.78, "LDA": 5.8, "HSE06": 4.95}], "agreement": {"margin": 0.05, "all methods": {"on_each_member's_sign": {"agree": 5, "disagree": 0}, "on_each_pair's_order": {"agree": 9, "disagree": 0, "too_close_to_tell": 1}}, "r²SCAN against r²SCAN+rVV10": {"on_each_member's_sign": {"agree": 5, "disagree": 0}, "on_each_pair's_order": {"agree": 10, "disagree": 0}, "mean_difference": -0.192, "mean_absolute_difference_as_percent_of_the_mean_size": 3.6, "mean_absolute_difference_in_changes_between_members_as_percent_of_their_mean_size": 4.9}, "PBEsol against r²SCAN+rVV10": {"on_each_member's_sign": {"agree": 5, "disagree": 0}, "on_each_pair's_order": {"agree": 10, "disagree": 0}, "mean_difference": 0.864, "mean_absolute_difference_as_percent_of_the_mean_size": 16.0, "mean_absolute_difference_in_changes_between_members_as_percent_of_their_mean_size": 16.8}, "LDA against r²SCAN+rVV10": {"on_each_member's_sign": {"agree": 5, "disagree": 0}, "on_each_pair's_order": {"agree": 10, "disagree": 0}, "mean_difference": 0.896, "mean_absolute_difference_as_percent_of_the_mean_size": 16.6, "mean_absolute_difference_in_changes_between_members_as_percent_of_their_mean_size": 19.5}, "HSE06 against r²SCAN+rVV10": {"on_each_member's_sign": {"agree": 5, "disagree": 0}, "on_each_pair's_order": {"agree": 9, "disagree": 0, "too_close_to_tell": 1}, "mean_difference": 0.052, "mean_absolute_difference_as_percent_of_the_mean_size": 1.0, "mean_absolute_difference_in_changes_between_members_as_percent_of_their_mean_size": 9.3}}}, {"quantity": "the wurtzite phase's thickness coupling kt², in %", "methods_and_checks": ["DFT, for one domain at 0 K, from structures that the learned potential PET-MAD proposed. Each functional has its own relaxations. Against measurements, the coupling of stress-free cells in r²SCAN+rVV10 had errors of −4 to +94% (7 values) in AlN and its alloys."], "members": [{"member": "Mg", "r²SCAN+rVV10": 10.0, "r²SCAN": 9.4, "PBEsol": 11.1, "LDA": 11.9, "HSE06": 10.2}, {"member": "Ca", "r²SCAN+rVV10": 8.6, "r²SCAN": 8.1, "PBEsol": 9.8, "LDA": 10.5, "HSE06": 8.7}, {"member": "Zn", "r²SCAN+rVV10": 8.2, "r²SCAN": 7.7, "PBEsol": 9.2, "LDA": 9.8, "HSE06": 8.5}, {"member": "Be", "r²SCAN+rVV10": 8.4, "r²SCAN": 7.8, "PBEsol": 9.6, "LDA": 10.4, "HSE06": 8.6}, {"member": "Sr", "r²SCAN+rVV10": 6.5, "r²SCAN": 6.0, "PBEsol": 7.5, "LDA": 8.0, "HSE06": 6.5}], "agreement": {"margin": 0.15, "all methods": {"on_each_member's_sign": {"agree": 5, "disagree": 0}, "on_each_pair's_order": {"agree": 8, "disagree": 0, "too_close_to_tell": 2}}, "r²SCAN against r²SCAN+rVV10": {"on_each_member's_sign": {"agree": 5, "disagree": 0}, "on_each_pair's_order": {"agree": 9, "disagree": 0, "too_close_to_tell": 1}, "mean_difference": -0.54, "mean_absolute_difference_as_percent_of_the_mean_size": 6.5, "mean_absolute_difference_in_changes_between_members_as_percent_of_their_mean_size": 4.1}, "PBEsol against r²SCAN+rVV10": {"on_each_member's_sign": {"agree": 5, "disagree": 0}, "on_each_pair's_order": {"agree": 10, "disagree": 0}, "mean_difference": 1.1, "mean_absolute_difference_as_percent_of_the_mean_size": 13.2, "mean_absolute_difference_in_changes_between_members_as_percent_of_their_mean_size": 8.1}, "LDA against r²SCAN+rVV10": {"on_each_member's_sign": {"agree": 5, "disagree": 0}, "on_each_pair's_order": {"agree": 9, "disagree": 0, "too_close_to_tell": 1}, "mean_difference": 1.78, "mean_absolute_difference_as_percent_of_the_mean_size": 21.3, "mean_absolute_difference_in_changes_between_members_as_percent_of_their_mean_size": 17.6}, "HSE06 against r²SCAN+rVV10": {"on_each_member's_sign": {"agree": 5, "disagree": 0}, "on_each_pair's_order": {"agree": 8, "disagree": 0, "too_close_to_tell": 2}, "mean_difference": 0.16, "mean_absolute_difference_as_percent_of_the_mean_size": 1.9, "mean_absolute_difference_in_changes_between_members_as_percent_of_their_mean_size": 9.5}}}, {"quantity": "the wurtzite phase's C33, in GPa", "methods_and_checks": ["DFT, for one domain at 0 K, from structures that the learned potential PET-MAD proposed. Each functional has its own relaxations. Against measurements, the stiffness of stress-free cells in r²SCAN+rVV10 had errors of −16 to +14% (19 values) in AlN and its alloys."], "members": [{"member": "Mg", "r²SCAN+rVV10": 312.0, "r²SCAN": 312.0, "PBEsol": 285.0, "LDA": 296.0, "HSE06": 310.0}, {"member": "Ca", "r²SCAN+rVV10": 298.0, "r²SCAN": 298.0, "PBEsol": 272.0, "LDA": 283.0, "HSE06": 296.0}, {"member": "Zn", "r²SCAN+rVV10": 331.0, "r²SCAN": 331.0, "PBEsol": 304.0, "LDA": 318.0, "HSE06": 328.0}, {"member": "Be", "r²SCAN+rVV10": 330.0, "r²SCAN": 331.0, "PBEsol": 303.0, "LDA": 315.0, "HSE06": 328.0}, {"member": "Sr", "r²SCAN+rVV10": 301.0, "r²SCAN": 301.0, "PBEsol": 277.0, "LDA": 289.0, "HSE06": 300.0}], "agreement": {"margin": 1.5, "all methods": {"on_each_member's_sign": {"agree": 5, "disagree": 0}, "on_each_pair's_order": {"agree": 9, "disagree": 0, "too_close_to_tell": 1}}, "r²SCAN against r²SCAN+rVV10": {"on_each_member's_sign": {"agree": 5, "disagree": 0}, "on_each_pair's_order": {"agree": 9, "disagree": 0, "too_close_to_tell": 1}, "mean_difference": 0.2, "mean_absolute_difference_as_percent_of_the_mean_size": 0.1, "mean_absolute_difference_in_changes_between_members_as_percent_of_their_mean_size": 2.1}, "PBEsol against r²SCAN+rVV10": {"on_each_member's_sign": {"agree": 5, "disagree": 0}, "on_each_pair's_order": {"agree": 9, "disagree": 0, "too_close_to_tell": 1}, "mean_difference": -26.2, "mean_absolute_difference_as_percent_of_the_mean_size": 8.3, "mean_absolute_difference_in_changes_between_members_as_percent_of_their_mean_size": 7.4}, "LDA against r²SCAN+rVV10": {"on_each_member's_sign": {"agree": 5, "disagree": 0}, "on_each_pair's_order": {"agree": 9, "disagree": 0, "too_close_to_tell": 1}, "mean_difference": -14.2, "mean_absolute_difference_as_percent_of_the_mean_size": 4.5, "mean_absolute_difference_in_changes_between_members_as_percent_of_their_mean_size": 10.5}, "HSE06 against r²SCAN+rVV10": {"on_each_member's_sign": {"agree": 5, "disagree": 0}, "on_each_pair's_order": {"agree": 9, "disagree": 0, "too_close_to_tell": 1}, "mean_difference": -2.0, "mean_absolute_difference_as_percent_of_the_mean_size": 0.6, "mean_absolute_difference_in_changes_between_members_as_percent_of_their_mean_size": 4.2}}}]}